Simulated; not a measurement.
{"formula": "CaAgAs", "space_group": "P2_1/m", "property": "band gap", "method": {"name": "HSE06, without phonons or spin–orbit coupling, but for the values that name the coupling", "program": "dft", "known_error": "In our tests on 80 compounds of Cu or Ag, HSE06 missed the measured gap by 0.35 eV on average, and was usually too narrow."}, "notes": ["The change that spin–orbit coupling makes to the gap is from HSE06 made self-consistent with it."], "caution": "Some of these results are doubtful; see the notes after them.", "structure": {"cell": {"a": 7.247, "b": 4.284, "c": 12.423, "beta": 90.19}, "sites": [["Ca", "2e", 0.0343, 0.25, 0.123], ["Ca", "2e", 0.1627, 0.25, 0.4177], ["Ca", "2e", 0.5361, 0.25, 0.2083], ["Ag", "2e", 0.1342, 0.25, 0.7069], ["Ag", "2e", 0.5005, 0.25, 0.5875], ["Ag", "2e", 0.6355, 0.25, 0.9587], ["As", "2e", 0.2498, 0.25, 0.9187], ["As", "2e", 0.7529, 0.25, 0.4141], ["As", "2e", 0.7572, 0.25, 0.7498]], "relaxed_in": "r²SCAN", "starting_structure": "a calculated one from the Alexandria database"}, "values": {"band_gap_eV": 0.1, "gap_type": "direct", "valence_top_at": "Γ", "conduction_bottom_at": "Γ", "least_direct_gap_eV": 0.1, "band_gap_with_spin_orbit_eV": 0.09, "least_direct_gap_with_spin_orbit_eV": 0.09}, "ground_state": {"method": "r²SCAN", "program": "dft", "energy_above_hull_meV_per_atom": 8, "band_gap_eV": 0.0, "magnetic_order": "none"}, "notes_on_the_results": {"notes": ["In so narrow a gap the coupling may have inverted the bands, which this calculation doesn't check.", "The remaining notes are on the crystal's structure and ground state.", "The crystal lies 8 meV per atom above another structure of this formula, a measured one (COD 7209305) in space group P-62m.", "The ground state's bands, in r²SCAN, touch or overlap only slightly, and that functional can close a real gap."]}, "run_times": {"this_property": ["HSE06 single point with band energies, 3 runs (18 atoms, 48 k-points): from 61 s (bands at 5 k-points) to 92 s (bands at 1 k-point) on 32 vCPUs (Intel Xeon), summing to 4.1 min.", "HSE06 single point with band energies, 7 runs (18 atoms): from 32 s (12 k-points, bands at 5 k-points) to 1.7 min (30 k-points, bands at 7 k-points) on 16 vCPUs, summing to 6.7 min.", "r²SCAN+SOC single point with band energies (18 atoms, 30 k-points, with a search for the band edges over many further k-points): 49 s on 16 vCPUs (AMD EPYC).", "HSE06+SOC single point with band energies, 4 runs (18 atoms, 30 k-points): from 16 min to 41 min (both of those: bands at 7 k-points) on 8 vCPUs (Intel Xeon), summing to 1.7 h.", "Together these used 17 vCPU-hours."]}}